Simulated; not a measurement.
{"film": "CuAl2", "face": "θ-CuAl₂(101)", "precursor": "Cu(hfac)(vtms)", "co_reactants": ["AlI3", "H2"], "abbreviations": {"vtms": "vinyltrimethylsilane, SiC5H12", "Hhfac": "hexafluoroacetylacetone (enol), C5H2O2F6", "hfac": "hexafluoroacetylacetonate, C5HO2F6"}, "about": "A calculated cycle of thermal atomic layer deposition (ALD), in growth on one face of the film itself, so it says nothing of nucleation on another material. Its values are calculated, and use a measurement only where they say so. The precursor and the process may never have been tried, and volatility wasn't calculated. * marks an adsorbed species, (g) a gas and (s) a solid. Formulas show which atoms are joined, and no multiple bonds.", "caveat": "In rev-vdW-DF2's tests of this slab with Cl, CO and an adatom, a finer k-mesh than the energies' moved an energy of adsorption by up to 0.03 eV (2.5%), a wider cell (where the site was the same) by 0.01 eV (1.1%), and more held layers by 0.11 eV (10.4%), where the percentages are of those energies' mean size. By rev-vdW-DF2's static energies this ending would take up more Al even at the film's Al-poor limit, so a lone fragment here binds to a face that would probably be partly covered. The film is taken to be this form of the crystal, though it may grow in another, or be amorphous.", "series": ["Thermal ALD on θ-CuAl₂(101) with AlI3 and then H2, in which the metal's precursor changes", "Thermal ALD on θ-CuAl₂(101) from Cu(hfac)(vtms), in which the co-reactant changes", "Thermal ALD from Cu(hfac)(vtms) and AlI3 and then H2, in which the film or its face changes"], "conditions": "Cu(hfac)(vtms) at 10 Pa for 2 s, then AlI3 at 100 Pa for 10 s, then H2 at 100 Pa for 10 s, each followed by 5 s in vacuum. Single AlI3 units are in equilibrium with larger molecules, which are taken to land as such units with no barrier.", "method": {"slab": "The slab was cut from the crystal at rev-vdW-DF2's lattice (a = 6.044, c = 4.870 Å), and is 6.3 Å thick, with its lowest 42% of atoms held and Al and Cu outermost. In rev-vdW-DF2 its surface energy is 20% above that of the lowest face that was tried, (001), at chemical potentials midway between those of the film's equilibria with its two neighbouring solids.", "dft": "Plane-wave PAW DFT in our DFT code. Each adsorbed fragment and each step was calculated alone on a slab about 11 to 14 Å wide. Learned potentials proposed poses and paths, and rev-vdW-DF2 gave the structures and the adsorbates' harmonic vibrations. r²SCAN+rVV10, optB88-vdW and RPBE are single points on those. optB88-vdW is close kin to rev-vdW-DF2, so their agreement shows little. RPBE has no dispersion, and can leave a molecule unbound on those structures, which acts as a false barrier to its landing, so its kinetics means little for bulky precursors.", "network": "The steps were listed by rule: the loss of each ligand, the scissions of small fragments, chosen transfers of H and of ligands, and the ways to volatile products. A step outside that list may be faster. A metal complex or silane that any of our cycles doses is taken only in the pose in which it lands, even where a step makes it on the face. Some have a form that is lower by 0.2 to about 2 eV, so such a step can be far too slow. A larger ligand breaks down only by the one or two routes that a rough search with the learned potential PET-MAD found easiest, and takes H in one order. That choice matters: for one Ru precursor, adding other cycles' carbon fragments cut the growth 7 to 600 times, and the precursor's own deposition thousands of times. The co-reactant by itself runs on all this cycle's steps, which depend on the precursor's ligands, so its own deposit, and whether growth counts as self-limited, can differ greatly between cycles on one face.", "rates": "Harmonic transition-state theory, on the adsorbates' own modes less a saddle's lowest, with those under 50 cm⁻¹ raised to that, and ideal gases with their full entropy. There's no tunnelling, and equivalent paths count once. Diffusion and a molecule's landing in its adsorbed state are assumed to have no barrier. An atom joins or leaves a solid, with no barrier, as a bare adatom. On a flat face a lone one usually lies well above the solid, so the last ligand may leave more easily at a real step or island. A metal atom can also do so with one of the face's O, as at a kink, and in a further run with one halogen. Either can give etching, which may or may not be real. Where DFT's layers of a compound film's own elements, or of Al or Zn, gather into islands, atoms also pass straight between those and the solids, which can speed etching as well as growth, though a step's values are a lone adatom's. Other atoms first have to leave theirs.", "simulation": "Our own mean-field rate equations, with 15 sites a nm² and nothing fitted to measurements, ran from the clean face for up to 100 cycles. Residues can go on building up for thousands, so even a growth that isn't marked as still changing may later fall, or stop. By-products never return, one with a metal, Si or B but no C or H leaves no faster than its vapour pressure in that functional allows (where it isn't also a reactant, and the calculated solids and 100 Pa of O2 can make it up; RPBE's is often many powers of ten above the others', and can give false etching), and the face keeps its structure. In a cycle, residues stay on top and block the face, and a solid that their chemical potentials favour is only noted. The precursor was also run by itself, on the steps that all its cycles on this face share, and once more with its metal's carbides, nitrides, oxides and phosphides free to grow and one atomic layer of the film within reach. Any carbon of its own can also become graphite, with no barrier, in a third such run, and in no other. In those three its own O, and its N except on a nitride, are crowded as its other fragments are. No other solid has a surface of its own, so the model can miss the growth of an oxide that ends a real window. The cycles ended sooner only where they repeated exactly, or were very slow to integrate. Any others are marked as still changing if their deposit varied by over 5% plus 0.005 atoms a nm² in the last 30, unless they swing. A swing's mean can depend on the time steps. The metal and each calculated compound of the film's two elements can grow, with no barrier to nucleation or to mixing, though a bare metal atom reaches a compound only through its pure solid, and one atomic layer of the earlier film can react in each cycle, or in the whole of a reactant's run by itself. Many windows rest on that depth. Bare foreign adatoms that are under 1e-20 a site name no solid, unless the face also holds islands of them, or bare carbon chains.", "crowding": "A fragment's binding weakens as in DFT's layers of it, or of one with the same two or more atoms other than H, and steeply beyond the densest, which a small cell can make too sharp for a large ligand. Any other, and NH3, is raised by the layer's spreading pressure times its van der Waals footprint, and if it's volatile by at most its binding. Any attraction in DFT's layers is left out, unless single atoms gather into islands. A gas with a calculated vapour pressure counts as volatile above 1e-4 Pa, a sharp switch that can itself start or stop the growth. Only this cycle's own layers lend their curves, so another cycle on this face may crowd the same fragment differently. A molecule that may lie on top of the layer takes almost no room, so one that evaporates slowly can pile up past a layer. A metal complex's saddle is raised as its reactants are, and any other by the mean of its two sides. There are no hydrogen bonds between unlike species, so NH3 and H2O are hindered too much. In 5678 of our rev-vdW-DF2 calculations of a fragment or a saddle in a layer of another, made after this rule was chosen, the mean rise was 0.52 eV, and 0.80 eV by this rule, whose mean error was 0.50 eV (77% of the rises' mean size). 40% of those layers were of O, CO, Cl or F, and 75% on pure metals. A full layer can jam, since a step's products need their whole size in it, which can give a false lack of growth. Growth can be very sensitive to those sizes: making one residue 7% smaller cut one cycle's a hundredfold, and giving fragments that differ only in H their own sizes, in place of one, moved some onsets by over 200 K, in several functionals alike. The model also assumes that H crowds only H, that bare metal atoms crowd only each other, that a co-reactant's own O, N, halogen, Si, B, Al or Zn species crowd only each other (but for O beside a halide or oxide precursor), and that all the rest crowd each other. In DFT's layers those groups do crowd each other. The assumption stands in for a real layer's defects and for reactions on top of it, so the groups' amounts can add up to more than a real face holds. One further run has a single group. Where a layer was calculated in two cells, and its lone fragment binds more strongly in the wider one than in the narrower, that gain is left out, as is any smaller repulsion."}, "checks_against_measurements": ["This model missed our pass mark against published processes (70% of each outcome right, and temperatures within 50 K, better than guessing their median and 75% in order). So did an earlier version, whose cases guided its changes. It ran at its own doses, on flat faces, and is fitted to no case, but wasn't built blind to any. Growth counted, self-limited or not, at any temperature that the paper tried, unless one foreign solid stayed favoured. The figures are rev-vdW-DF2's. Its new cases are too few for a pass. Of 6 processes that grew the metal, it grew it in 3, but all of those are just old cases with one more dose. In 6 that grew an oxide or a nitride, it grew no metal, but nothing else either. For 7 precursors, its temperatures of decomposition were a mean 219 K from the published ones (42% of the absolute temperature; +162 K with its sign), or 120 K (23%; +40 K) if their carbon can become graphite, against 85 K for guessing their median. Many of the published ones are only upper bounds, and one is disputed. On the old cases, which are no test of the changes, it grew the metal in 19 of the 24 that did (RPBE in 4, and rev-vdW-DF2 in 2 if every adsorbate crowds every other), and wrongly in 3 of the 11 that didn't. It was off by 78 K (16%; +58 K) in 18 lowest reported temperatures of growth, against 47 K for guessing, and by 267 K (50%; +255 K) in 8 of decomposition, or 126 K (24%; +37 K) with graphite, against 86 K. Temperatures outside 50 to 650 °C count as those ends, and without graphite 9 of the 15 precursors didn't decompose below 650 °C. Most of the processes that grew the metal burn the ligands of Ru, Rh or Ir, and none confirms the model's growth from a chloride, or of a silicide or an aluminide.", "The model also missed our pass mark on published processes for Co, Cu, Ni, Pt, W and four nitrides, with no silicide or aluminide among them. They were listed beforehand, but the model was then changed after runs on closely related cycles, and a few weren't calculated. In rev-vdW-DF2 it grew the metal in 13 of 15 that did (7 if every adsorbate crowds every other, and 4 in RPBE), though two of those were only a Cu precursor's own decomposition. The count stayed at 13 until more of nitrogen's steps were added, which made it 14, but that came after these results had been seen, so the gain is no test. It grew the metal in just 2 of 12 more that had been set aside as poorer tests. It grew a conducting nitride in 2 of 10 that did, and only from 450 °C. Of 28 that gave an oxide, another nitride or nothing, it wrongly grew the conductor in 11 (4 with that crowding), and nothing in 14. With O₂ or O₃ as the only co-reactant, all 12 processes of Co, Cu, Ni and W really gave oxides, but it gave the metal in 7. It was off by a mean 122 K (23% of the absolute temperature; +89 K with its sign) in 11 lowest reported temperatures of growth, most of all on the nitrides, against 79 K for guessing their median. In 11 temperatures of decomposition, many only bounds and none on Cu or Ni, it was off by 264 K (51%; +264 K), or 135 K (26%; +84 K) with graphite, against 66 K. Those figures count as 650 °C the 2 that didn't grow below that, and the 7 that didn't decompose (1 with graphite).", "Against the tabulated enthalpies of 26 whole reactions of 12 precursors (halides, carbonyls and RuO₄), for each molecule of precursor, the mean absolute error was 1.57 eV (47% of the mean size) in rev-vdW-DF2, 1.59 (47%) in r²SCAN+rVV10, 1.94 (57%) in optB88-vdW and 1.76 (52%) in RPBE. Every one was too far uphill in every method, so the methods' spread doesn't show this error. VASP repeated three of them in all but RPBE, and was a further 0.05 to 0.36 eV uphill (2% to 13% of the error). In rev-vdW-DF2, 93 differences between them of over 0.3 eV (5.1 on average) were 15% off, and 95% had the right sign. So rev-vdW-DF2 missed our pass mark (0.5 eV and 15%). For 3 that burn two precursors' ligands, the mean absolute error was 5.53 eV (8.9% of the mean size) in rev-vdW-DF2, 4.46 (7.1%) in r²SCAN+rVV10, 5.67 (9.1%) in optB88-vdW and 4.88 (7.8%) in RPBE. So rev-vdW-DF2 missed our pass mark (the same).", "Against 15 barriers of small molecules on Ru, Rh, Ir and NiAl, derived from measurements (three are those of functionals that match molecular beams, one of them RPBE), the mean absolute error was 0.41 eV (46% of the mean size) in rev-vdW-DF2, 0.50 (55%) in r²SCAN+rVV10, 0.35 (39%) in optB88-vdW and 0.16 (18%) in RPBE. On average rev-vdW-DF2 put the 7 from the gas 0.56 eV (77%) too low, the 5 splittings on the surface 0.29 eV (31%) too low and the 3 recombinations 0.28 eV (22%) too high. In rev-vdW-DF2, 29 differences between them of over 0.2 eV (0.87 on average) were 58% off, and 86% had the right sign. So rev-vdW-DF2 missed our pass mark (0.2 eV and 25%, with differences under 50% off and 85% right in sign). RPBE met it. Trends between faces are barely tested. No measured case had a halogen, a precursor or a large ligand, or was on Mo or a silicide.", "Against 9 binding energies of H, O and small molecules on Ru, Rh and Ir, derived from measurements, the mean absolute error was 0.33 eV (29% of the mean size) in rev-vdW-DF2, 0.49 (43%) in r²SCAN+rVV10, 0.33 (29%) in optB88-vdW and 0.29 (25%) in RPBE. In rev-vdW-DF2, all of them were too strong. RPBE's error is mostly that of NH₃ and two alkanes, which it binds too weakly or not at all. In rev-vdW-DF2, 7 differences between them of over 0.2 eV (0.61 on average) were 25% off, and 100% had the right sign. So rev-vdW-DF2 missed our pass mark (0.2 eV and 25%, with differences under 50% off and 85% right in sign). Trends between faces are barely tested. No measured case had a halogen, a precursor or a large ligand, or was on Mo or a compound."], "this_network": {"fragments": 117, "steps": {"with a saddle": 151, "with no saddle on their lowest proposed path": 1, "with an estimated top": 2, "dropped, since a fragment of theirs falls apart by itself": 2}, "layers": 17}, "how_steps_are_given": "Each functional's list is the reaction energy and the barrier (electronic, in eV), and log10 of the rate constant per second at 200, 300 and 400 °C. All are for the bare face, and count from reactants that lie apart, so crowding changes them. A rate is the constant times each reactant's coverage, and a landing's is for one site at its dose's pressure. The bonds and the prefactor are rev-vdW-DF2's, and the prefactor goes with the electronic barrier at 300 °C. The lists of fastest steps rank only scissions, chosen transfers and desorption, and not additions or most other reverse steps, which may be faster.", "cycle": {"simulation": "rev-vdW-DF2's at 400 °C", "outcome": "no growth of CuAl2", "route": "A closed route for one unit of film, which doesn't run at any useful rate. It's pieced together from the commonest steps in any of that simulation's cycles, with a preference for taking up a co-reactant and for ordinary by-products.", "net": {"reaction": "Cu(hfac)(vtms)(g) + 3/2 [AlI3]2(g) + 7/2 H2(g) → CuAl2(s) + Al(hfac)I2(g) + vtms(g) + 7 HI(g)", "electronic energy, and free energy at 200, 300 and 400 °C with each gas at 1 bar, in eV": {"rev-vdW-DF2": [5.48, 3.0, 2.53, 2.08], "r²SCAN+rVV10": [5.86, 3.38, 2.91, 2.46], "optB88-vdW": [6.02, 3.53, 3.07, 2.62], "RPBE": [5.05, 2.57, 2.1, 1.65]}, "agreement": "The functionals agree on the sign at 300 °C, where they differ by up to 0.97 eV, or 37% of its mean size.", "by_other_methods": {"about": "Enthalpy at 298 K, partly from measurement. The gases and the solid's free atoms are in each method, in Gaussians, with rev-vdW-DF2's vibrations. The atoms condense by their elements' measured enthalpies of sublimation (CRC Handbook, 2000), and a compound forms from its elements in rev-vdW-DF2. It has no spin–orbit coupling, whose lowering of a heavy atom would put deposition further downhill. No rate or simulation uses it. Against the tabulated enthalpies of 12 reductions of gaseous halides and oxides by H₂, the mean absolute error was 0.46 eV (20% of the mean size) in ωB97M-V, 0.55 (23%) in ωB97M(2) and 0.35 (15%) in CCSD(T). So ωB97M-V missed our pass mark (0.5 eV and 15%). On the 26 reactions by which the slabs' methods were checked, the mean absolute error was 0.72 eV (21% of the mean size) in ωB97M-V, 0.85 (25%) in ωB97M(2) and 0.32 (9.4%) in CCSD(T). On the 3 that burn ligands, the mean absolute error was 1.68 eV (2.7% of the mean size) in ωB97M-V, 1.68 (2.7%) in ωB97M(2) and 0.32 (2.1%) in CCSD(T) (on the 1 that gave a value). No scored case had Rh or Ir.", "enthalpy_at_25_°C_eV": {"CCSD(T)": 6.09, "ωB97M-V": 5.6, "ωB97M(2)": 6.17}}}, "doses": [{"dose": "Cu(hfac)(vtms)", "sum": "1/2 CuAl2(s) + Cu(hfac)(vtms)(g) + 2 I* → 3/2 Cu(s) + Al(hfac)I2(g) + vtms(g)", "steps": [{"step": "Cu(hfac)(vtms)(g) → Cu(hfac)(vtms)*", "rev-vdW-DF2": [-2.15, 0.0, 3.6, 3.6, 3.5], "r²SCAN+rVV10": [-2.47, 0.0, 3.6, 3.6, 3.5], "optB88-vdW": [-2.48, 0.0, 3.6, 3.6, 3.5], "RPBE": [-0.21, 0.0, 0.0, -0.2, -0.4]}, {"step": "Cu(hfac)(vtms)* → Cu(vtms)* + hfac*", "rev-vdW-DF2": [-0.94, 0.07, 11.9, 12.1, 12.1], "r²SCAN+rVV10": [-1.11, 0.13, 11.2, 11.5, 11.7], "optB88-vdW": [-0.77, 0.06, 12.0, 12.1, 12.2], "RPBE": [-0.21, 0.0, 13.0, 13.1, 13.1], "bonds_at_the_saddle": "Cu–O 2.63 Å", "log10_prefactor": 12.6}, {"step": "Cu(vtms)* → Cu* + vtms*", "rev-vdW-DF2": [-0.04, 0.39, 8.2, 8.9, 9.4], "r²SCAN+rVV10": [0.06, 0.54, 6.6, 7.6, 8.3], "optB88-vdW": [-0.13, 0.3, 9.2, 9.8, 10.1], "RPBE": [0.0, 0.48, 7.3, 8.1, 8.7], "bonds_at_the_saddle": "Cu–C 3.09 Å", "log10_prefactor": 12.4}, {"step": "vtms* → vtms(g)", "rev-vdW-DF2": [0.89, 0.89, 8.9, 10.5, 11.5], "r²SCAN+rVV10": [1.03, 1.03, 7.4, 9.3, 10.5], "optB88-vdW": [0.98, 0.98, 8.0, 9.7, 10.9], "RPBE": [-0.17, 0.0, 13.0, 13.1, 13.1], "log10_prefactor": 18.3}, {"step": "Cu* → Cu(s)", "reaction_energy_eV": {"rev-vdW-DF2": 0.0, "r²SCAN+rVV10": 0.02, "optB88-vdW": -0.02, "RPBE": 0.13}}, {"step": "1/2 CuAl2(s) → 1/2 Cu(s) + Al*", "reaction_energy_eV": {"rev-vdW-DF2": 0.27, "r²SCAN+rVV10": 0.19, "optB88-vdW": 0.28, "RPBE": 0.27}}, {"step": "Al* + hfac* → Al(hfac)*", "rev-vdW-DF2": [-0.46, 0.84, 5.2, 6.8, 7.9], "r²SCAN+rVV10": [-0.42, 0.98, 3.7, 5.6, 6.9], "optB88-vdW": [-0.48, 0.83, 5.3, 6.9, 8.0], "RPBE": [-0.91, 0.09, 13.0, 13.1, 13.1], "bonds_at_the_saddle": "Al–O 2.29 Å", "log10_prefactor": 14.2}, {"step": "Al(hfac)* + I* → Al(hfac)I*", "rev-vdW-DF2": [-0.13, 0.19, 10.3, 10.7, 10.9], "r²SCAN+rVV10": [0.01, 0.22, 10.0, 10.4, 10.7], "optB88-vdW": [-0.26, 0.11, 11.1, 11.3, 11.5], "RPBE": [-0.05, 0.23, 9.9, 10.3, 10.6], "bonds_at_the_saddle": "Al–I 3.57 Å", "log10_prefactor": 12.3}, {"step": "Al(hfac)I* + I* → Al(hfac)I2*", "rev-vdW-DF2": [0.72, 0.84, 3.6, 5.2, 6.3], "r²SCAN+rVV10": [0.84, 0.95, 2.5, 4.2, 5.5], "optB88-vdW": [0.74, 0.84, 3.6, 5.1, 6.2], "RPBE": [0.76, 0.81, 3.9, 5.4, 6.5], "bonds_at_the_saddle": "Al–I 3.83 Å", "log10_prefactor": 12.5}, {"step": "Al(hfac)I2* → Al(hfac)I2(g)", "rev-vdW-DF2": [1.88, 1.88, -0.9, 2.5, 4.9], "r²SCAN+rVV10": [2.07, 2.07, -2.9, 0.9, 3.5], "optB88-vdW": [2.06, 2.06, -2.8, 0.9, 3.5], "RPBE": [-0.12, 0.0, 13.0, 13.1, 13.1], "log10_prefactor": 19.0}]}, {"dose": "AlI3", "sum": "3/2 Cu(s) + 3/2 [AlI3]2(g) → 3/2 CuAl2(s) + 9 I*", "steps": [{"step": "[AlI3]2(g) → 2 AlI3*", "times": "3/2", "rev-vdW-DF2": [-2.87, 0.0, 3.1, 1.4, 0.2], "r²SCAN+rVV10": [-3.17, 0.0, 4.0, 2.5, 1.1], "optB88-vdW": [-2.91, 0.0, 3.4, 1.7, 0.4], "RPBE": [-1.19, 0.0, -0.9, -1.9, -2.6]}, {"step": "AlI3* → AlI2* + I*", "times": "3", "rev-vdW-DF2": [-0.1, 0.01, 12.2, 12.2, 12.2], "r²SCAN+rVV10": [-0.15, 0.0, 12.5, 12.4, 12.4], "optB88-vdW": [-0.08, 0.0, 12.3, 12.3, 12.3], "RPBE": [-0.17, 0.04, 11.9, 12.0, 12.0], "bonds_at_the_saddle": "Al–I 3.05 Å", "log10_prefactor": 12.3}, {"step": "AlI2* → AlI* + I*", "times": "3", "rev-vdW-DF2": [-0.23, 0.24, 9.9, 10.4, 10.7], "r²SCAN+rVV10": [-0.34, 0.19, 10.5, 10.9, 11.1], "optB88-vdW": [-0.15, 0.27, 9.6, 10.1, 10.5], "RPBE": [-0.32, 0.3, 9.3, 9.9, 10.3], "bonds_at_the_saddle": "Al–I 3.60 Å", "log10_prefactor": 12.5}, {"step": "AlI* → Al* + I*", "times": "3", "rev-vdW-DF2": [-0.2, 0.21, 10.0, 10.4, 10.6], "r²SCAN+rVV10": [-0.33, 0.15, 10.6, 10.8, 11.1], "optB88-vdW": [-0.16, 0.24, 9.6, 10.1, 10.4], "RPBE": [0.01, 0.37, 8.3, 9.0, 9.4], "bonds_at_the_saddle": "Al–I 2.83 Å", "log10_prefactor": 12.2}, {"step": "1/2 Cu(s) + Al* → 1/2 CuAl2(s)", "times": "3", "reaction_energy_eV": {"rev-vdW-DF2": -0.27, "r²SCAN+rVV10": -0.19, "optB88-vdW": -0.28, "RPBE": -0.27}}]}, {"dose": "H2", "sum": "7/2 H2(g) + 7 I* → 7 HI(g)", "steps": [{"step": "H2(g) → H2*", "times": "7/2", "rev-vdW-DF2": [-0.04, 0.0, 5.8, 5.7, 5.7], "r²SCAN+rVV10": [-0.04, 0.0, 5.8, 5.7, 5.7], "optB88-vdW": [-0.06, 0.0, 5.8, 5.7, 5.7], "RPBE": [0.01, 0.01, 5.8, 5.7, 5.7]}, {"step": "H2* → 2 H*", "times": "7/2", "rev-vdW-DF2": [-0.45, 0.68, 3.5, 4.6, 5.3], "r²SCAN+rVV10": [-0.78, 0.42, 6.2, 6.8, 7.3], "optB88-vdW": [-0.41, 0.79, 2.3, 3.6, 4.5], "RPBE": [-0.34, 0.83, 2.0, 3.3, 4.3], "bonds_at_the_saddle": "H–H 1.23 Å", "log10_prefactor": 10.6}, {"step": "H* + I* → HI*", "times": "7", "rev-vdW-DF2": [1.68, 1.75, -4.6, -1.3, 1.0], "r²SCAN+rVV10": [2.04, 2.09, -8.2, -4.3, -1.5], "optB88-vdW": [1.67, 1.74, -4.5, -1.2, 1.1], "RPBE": [1.61, 1.64, -3.4, -0.3, 1.8], "bonds_at_the_saddle": "I–H 1.64 Å", "log10_prefactor": 14.1}, {"step": "HI* → HI(g)", "times": "7", "rev-vdW-DF2": [0.3, 0.3, 11.7, 12.1, 12.3], "r²SCAN+rVV10": [0.29, 0.29, 11.8, 12.1, 12.4], "optB88-vdW": [0.34, 0.34, 11.3, 11.7, 12.0], "RPBE": [-0.07, 0.0, 13.0, 13.1, 13.1], "log10_prefactor": 14.7}]}]}, "competing_reactions": {"fastest_steps_of_each_reactant_and_ligand": {"Cu(hfac)(vtms)*": [{"step": "Cu(hfac)(vtms)* → Cu(vtms)* + hfac*", "values": "as above"}, {"step": "Cu(hfac)(vtms)* → Cu(hfac)* + vtms*", "rev-vdW-DF2": [-0.89, 0.24, 10.6, 11.0, 11.4], "r²SCAN+rVV10": [-1.03, 0.25, 10.4, 10.9, 11.3], "optB88-vdW": [-0.76, 0.25, 10.5, 11.0, 11.3], "RPBE": [-0.45, 0.2, 11.0, 11.4, 11.7], "bonds_at_the_saddle": "Cu–C 2.54 Å", "log10_prefactor": 13.1}, {"step": "Cu(hfac)(vtms)* + H* → Cu(vtms)* + Hhfac*", "note": "Its top isn't a converged saddle, but is held where a learned potential's was.", "rev-vdW-DF2": [-0.34, 0.75, 5.8, 7.2, 8.1], "r²SCAN+rVV10": [-0.51, 1.2, 1.1, 3.3, 4.8], "optB88-vdW": [-0.09, 0.84, 4.9, 6.4, 7.5], "RPBE": [-0.13, 1.02, 3.0, 4.8, 6.1], "log10_prefactor": 13.8}, {"step": "Cu(hfac)(vtms)* → Cu(hfac)(vtms)(g)", "rev-vdW-DF2": [2.15, 2.15, -4.1, -0.2, 2.5], "r²SCAN+rVV10": [2.47, 2.47, -7.5, -3.0, 0.1], "optB88-vdW": [2.48, 2.48, -7.6, -3.1, 0.0], "RPBE": [0.21, 0.21, 13.0, 13.1, 13.1], "log10_prefactor": 18.7}], "AlI3*": [{"step": "AlI3* → AlI2* + I*", "values": "as above"}, {"step": "AlI3* → AlI3(g)", "rev-vdW-DF2": [1.94, 1.94, -3.1, 0.4, 2.7], "r²SCAN+rVV10": [2.15, 2.15, -5.3, -1.5, 1.1], "optB88-vdW": [1.97, 1.97, -3.4, 0.1, 2.5], "RPBE": [0.91, 0.91, 7.9, 9.4, 10.4], "log10_prefactor": 17.4}], "H2*": [{"step": "H2* → H2(g)", "rev-vdW-DF2": [0.04, 0.04, 11.5, 11.4, 11.4], "r²SCAN+rVV10": [0.04, 0.04, 11.6, 11.5, 11.4], "optB88-vdW": [0.06, 0.06, 11.4, 11.3, 11.3], "RPBE": [-0.01, 0.0, 12.1, 11.9, 11.7], "log10_prefactor": 11.8}, {"step": "H2* → 2 H*", "values": "as above"}], "vtms*": [{"step": "vtms* → vtms(g)", "values": "as above"}, {"step": "vtms* → Si(CH3)3* + CH2CH*", "rev-vdW-DF2": [0.06, 1.19, -0.6, 1.6, 3.2], "r²SCAN+rVV10": [-0.11, 1.13, 0.1, 2.2, 3.7], "optB88-vdW": [0.13, 1.31, -1.8, 0.6, 2.3], "RPBE": [0.03, 1.38, -2.5, 0.0, 1.8], "bonds_at_the_saddle": "C–Si 2.52 Å", "log10_prefactor": 12.2}, {"step": "vtms* → Si(CH3)2(CHCH2)* + CH3*", "rev-vdW-DF2": [0.2, 1.44, -2.0, 0.6, 2.5], "r²SCAN+rVV10": [0.04, 1.28, -0.4, 2.0, 3.7], "optB88-vdW": [0.24, 1.55, -3.2, -0.3, 1.7], "RPBE": [0.37, 1.65, -4.2, -1.2, 1.0], "bonds_at_the_saddle": "Si–C 2.48 Å", "log10_prefactor": 13.3}], "hfac*": [{"step": "hfac* → CF2C(O)CHC(CF3)O* + F*", "rev-vdW-DF2": [-1.23, 0.25, 10.7, 11.1, 11.4], "r²SCAN+rVV10": [-1.19, 0.29, 10.3, 10.8, 11.2], "optB88-vdW": [-1.32, 0.21, 11.2, 11.5, 11.8], "RPBE": [-1.88, 0.27, 10.5, 11.0, 11.3], "bonds_at_the_saddle": "C–F 1.96 Å", "log10_prefactor": 13.3}, {"step": "hfac* → CF3CCHC(CF3)O* + O*", "note": "In DFT further bonds parted beyond its top.", "rev-vdW-DF2": [-1.4, 0.42, 9.0, 9.7, 10.2], "r²SCAN+rVV10": [-1.34, 0.51, 8.0, 8.9, 9.5], "optB88-vdW": [-1.56, 0.36, 9.6, 10.2, 10.6], "RPBE": [-1.53, 0.56, 7.5, 8.5, 9.2], "bonds_at_the_saddle": "C–O 1.84 Å", "log10_prefactor": 13.4}, {"step": "hfac* → CF3C(O)CC(CF3)O* + H*", "rev-vdW-DF2": [0.4, 1.56, -1.8, 0.8, 2.7], "r²SCAN+rVV10": [0.22, 1.52, -1.3, 1.3, 3.1], "optB88-vdW": [0.38, 1.63, -2.5, 0.2, 2.2], "RPBE": [0.41, 1.61, -2.3, 0.4, 2.4], "bonds_at_the_saddle": "C–H 1.63 Å", "log10_prefactor": 14.6}]}, "the_precursor_alone": {"about": "One dose and purge of the precursor on the clean face at 400 °C, in rev-vdW-DF2's simulation.", "gases_given_off_less_taken_up_per_nm2": {"Cu(hfac)(vtms)(g)": -1.2, "vtms(g)": 1.2}, "left_on_each_nm2": {"F*": 7.3, "Al*": 4.3, "O*": 2.1, "CCCHCC*": 0.86, "Cu*": 0.63, "CCCHC(C)O*": 0.35}, "one_of_its_routes": "CuAl2(s) + Cu(hfac)(vtms)(g) → 2 CuAl(s) + vtms(g) + CCCHC(C)O* + 6 F* + O*", "steps": [{"step": "Cu(hfac)(vtms)(g) → Cu(hfac)(vtms)*", "values": "as above"}, {"step": "Cu(hfac)(vtms)* → Cu(vtms)* + hfac*", "values": "as above"}, {"step": "hfac* → CF2C(O)CHC(CF3)O* + F*", "values": "as above"}, {"step": "CF2C(O)CHC(CF3)O* → CF3C(O)CHC(CF)O* + F*", "rev-vdW-DF2": [-2.23, 0.25, 9.6, 10.0, 10.2], "r²SCAN+rVV10": [-2.35, 0.23, 9.8, 10.1, 10.3], "optB88-vdW": [-2.3, 0.21, 10.0, 10.3, 10.4], "RPBE": [-2.09, 0.58, 6.1, 7.0, 7.7], "bonds_at_the_saddle": "C–F 1.57 Å", "log10_prefactor": 12.1}, {"step": "CF3C(O)CHC(CF)O* → CF2C(O)CHC(CF)O* + F*", "rev-vdW-DF2": [-0.65, 0.61, 6.7, 7.7, 8.5], "r²SCAN+rVV10": [-0.86, 0.71, 5.5, 6.8, 7.7], "optB88-vdW": [-0.73, 0.58, 7.0, 8.0, 8.7], "RPBE": [-0.32, 0.84, 4.2, 5.7, 6.8], "bonds_at_the_saddle": "C–F 1.67 Å", "log10_prefactor": 13.1}, {"step": "CF2C(O)CHC(CF)O* → CC(O)CHC(CF2)O* + F*", "rev-vdW-DF2": [-2.23, 0.18, 11.1, 11.3, 11.5], "r²SCAN+rVV10": [-2.35, 0.39, 8.9, 9.5, 9.9], "optB88-vdW": [-2.3, 0.12, 11.8, 11.9, 12.0], "RPBE": [-2.06, 0.28, 10.0, 10.5, 10.8], "bonds_at_the_saddle": "C–F 1.75 Å", "log10_prefactor": 12.9}, {"step": "Cu(vtms)* → Cu* + vtms*", "values": "as above"}, {"step": "CC(O)CHC(CF2)O* → CCCHC(CF2)O* + O*", "rev-vdW-DF2": [-1.09, 0.8, 5.4, 6.9, 7.9], "r²SCAN+rVV10": [-0.86, 1.1, 2.2, 4.3, 5.7], "optB88-vdW": [-1.24, 0.71, 6.3, 7.6, 8.6], "RPBE": [-0.98, 0.67, 6.7, 8.0, 8.9], "bonds_at_the_saddle": "C–O 1.97 Å", "log10_prefactor": 13.9}, {"step": "vtms* → vtms(g)", "values": "as above"}, {"step": "CCCHC(CF2)O* → CCCHC(CF)O* + F*", "rev-vdW-DF2": [-1.53, 0.48, 7.6, 8.4, 9.0], "r²SCAN+rVV10": [-1.96, 0.33, 9.3, 9.8, 10.1], "optB88-vdW": [-1.62, 0.47, 7.8, 8.6, 9.1], "RPBE": [-1.38, 0.8, 4.2, 5.6, 6.6], "bonds_at_the_saddle": "C–F 1.73 Å", "log10_prefactor": 12.6}, {"step": "CCCHC(CF)O* → CCCHC(C)O* + F*", "rev-vdW-DF2": [-1.94, 5.5, 6.7, 7.6], "r²SCAN+rVV10": [-2.04, 0.83, 4.0, 5.5, 6.5], "optB88-vdW": [-2.03, 0.63, 6.2, 7.3, 8.0], "RPBE": [-2.03, 0.98, 2.5, 4.2, 5.4], "bonds_at_the_saddle": "C–F 1.71 Å", "log10_prefactor": 12.8}, {"step": "Cu* → Cu(s)", "values": "as above"}, {"step": "CuAl2(s) → CuAl(s) + Al*", "reaction_energy_eV": {"rev-vdW-DF2": 0.08, "r²SCAN+rVV10": -0.05, "optB88-vdW": 0.08, "RPBE": 0.08}}, {"step": "Cu(s) + Al* → CuAl(s)", "reaction_energy_eV": {"rev-vdW-DF2": -0.46, "r²SCAN+rVV10": -0.43, "optB88-vdW": -0.48, "RPBE": -0.46}}]}, "by_thermodynamics": {"about": "Each reactant's most favourable overall reaction by itself or with the film, whatever its rate, among the calculated solids and this network's gases, by rev-vdW-DF2's free energy at 300 °C.", "Cu(hfac)(vtms)": {"reaction": "49/3 CuAl2(s) + Cu(hfac)(vtms)(g) → 2/3 Al2O3(s) + 3 Al4C3(s) + 2 AlF3(s) + 52/3 CuAl(s) + SiC(s) + 13/2 H2(g)", "electronic energy, and free energy at 200, 300 and 400 °C with each gas at 1 bar, in eV": {"rev-vdW-DF2": [-26.06, -28.66, -28.89, -29.12], "r²SCAN+rVV10": [-29.19, -31.79, -32.02, -32.25], "optB88-vdW": [-29.01, -31.61, -31.84, -32.07], "RPBE": [-19.35, -21.95, -22.18, -22.41]}, "agreement": "The functionals agree on the sign at 300 °C, where they differ by up to 9.84 eV, or 34% of its mean size."}, "AlI3": "none", "H2": "none"}, "decomposition_in_the_gas": {"method": "Single points in Gaussian bases in our DFT code, on PBE0-D3(BJ) structures, for the single steps that a search with the learned potential OrbMol-v2 found likeliest. Saddles have transition-state theory's rates, and bonds that break without one a ceiling, from rejoining at every collision. The rates are for 10 Pa of the vapour in 100 Pa of N2, and are forward ones alone, so less is lost where the products rejoin. Surfaces, chains and routes of several steps aren't counted, and can be far faster. Against 5 measured rates of silanes' and aluminium alkyls' eliminations at high pressure, the rates were off by a mean factor of 18.1 in ωB97M-V, 19.8 in PBE0-D3(BJ) and 86.0 in r²SCAN-D4. As free-energy barriers, in ωB97M-V, 8 differences between them of over 0.2 eV (0.68 on average) were 29% off, and 100% had the right sign. So ωB97M-V missed our pass mark (tenfold, with differences under 50% off and 85% right in sign). No transition metal's rate was checked, nor the slowing at low pressure. These rates aren't in the simulation.", "Cu(hfac)(vtms)": {"fastest_at_400_°C": "Cu(hfac)(vtms) → Cu(hfac) + vtms", "log10 of a ceiling on the calculated channels' forward rate per second at 200, 300 and 400 °C": {"ωB97M-V": [1.1, 4.4, 6.4], "PBE0-D3(BJ)": [-0.4, 3.1, 5.6], "r²SCAN-D4": [-4.1, 0.1, 3.0], "ωB97M(2)": [-2.0, 1.8, 4.5], "CCSD(T)": [-1.2, 2.4, 5.0]}}, "AlI3": {"fastest_at_400_°C": "AlI3 → AlI2 + I", "log10 of a ceiling on the calculated channels' forward rate per second at 200, 300 and 400 °C": {"ωB97M-V": [-21.0, -15.3, -11.3], "PBE0-D3(BJ)": [-20.9, -15.2, -11.2], "r²SCAN-D4": [-20.4, -14.8, -10.9], "ωB97M(2)": [-22.0, -16.1, -12.0], "CCSD(T)": [-21.9, -16.1, -12.0]}, "notes_on_the_results": {"doubts": ["The splitting of Al2I6 isn't counted as decomposition. In ωB97M-V, 14.1% of the formula units in 10 Pa are single AlI3 at 100 °C, and 100% at 400 °C. The total lacks their reactions with each other, and the oligomers' own channels."]}}, "H2": {"fastest_at_400_°C": "H2 → 2 H", "log10 of a ceiling on the calculated channels' forward rate per second at 200, 300 and 400 °C": {"ωB97M-V": [-39.8, -31.6, -25.8], "PBE0-D3(BJ)": [-38.0, -30.1, -24.5], "r²SCAN-D4": [-39.4, -31.3, -25.6], "ωB97M(2)": [-39.8, -31.6, -25.8], "CCSD(T)": [-40.2, -31.9, -26.1]}}}}, "simulated_growth": {"about": "Simulated every 25 °C. Growth is the metal's atoms a nm² in the last cycle, and counts from 0.15. It's unlimited, as in chemical vapour deposition, if it's over 30 or if a dose of the precursor by itself still deposits over a quarter as much after 200 to 1,900 s of it, on the shared steps, which lack any traps or routes that this cycle's add. That deposit may then still be changing, by tenfold or more. What one reactant deposits otherwise is named at about that share, and etching is a net loss of the metal. Such rates assume an endless supply of gas. Self-limited growth needn't be saturated, since the cycle may clear the residues that stop a reactant by itself. A window is where growth is self-limited, the metal's share of the deposit is within 9 at.% of the film's, the precursor doesn't go on depositing with its residues, and no foreign solid is named. One is named only if it's favoured at the end of every dose (in unlimited growth, of the precursor's), among the elements and the incomplete set of compounds, nearly all binary, that were calculated. The face also has to hold over one atom a nm² of each of its foreign elements, even if only in whole ligands, so a solid may be favoured within a window too. Of several, the one that gains most for each of its atoms is named, though another may be more stable. All four functionals put every checked deposition from a halide, a carbonyl or RuO4 too far uphill, by about half of its enthalpy's mean size, so a lack of growth, or etching, may be false even where they agree.", "doubt": "As the precursor lands, a ligand already lets go of much of its hold on the metal, so its binding includes that, and its first barriers aren't those of the whole molecule. Whether a search finds such a form is partly chance, and can make similar precursors' binding differ by over 2 eV. The precursor's carbon has no sink in the model's main runs, so any that stays shuts the face, and limits the growth by assumption. A lack of deposition by the precursor alone, or a window's upper end, is therefore no sign that it's stable. In the other limit, if its carbon can also become graphite with no barrier, which may be too easy, the precursor alone still stops up to 650 °C in rev-vdW-DF2. Other residues, or fragments that don't reach bare C, can still shut the face, so that is no sign of stability either. Up to 400 °C the film is etched as CuI in only some functionals (350 to 400 °C in RPBE), so that may be their error. At 350 °C that gas's vapour pressure is about 1e-5 Pa in rev-vdW-DF2, 1e-9 Pa in r²SCAN+rVV10, 1e-6 Pa in optB88-vdW and 1e2 Pa in RPBE. Near or below the simulated amounts of Cu*, F*, I* and O*, DFT's layers rebuild the face or react, so their saturation is unsure, and a real face may go on reacting.", "rev-vdW-DF2": {"outcomes": {"50 to 125 °C": "no growth of CuAl2, with solid AlF3 favoured", "150 to 325 °C": "no growth of CuAl2, with solid C favoured", "350 to 450 °C": "no growth of CuAl2", "475 to 500 °C": "etching", "525 °C": "etching, with solid Al2O3 favoured", "550 to 650 °C": "etching; a dose converts or removes nearly all of the main solid within reach, so the amounts may depend on that assumed depth"}, "°C": [100, 150, 200, 250, 300, 350, 400], "Cu in a cycle": [0, 0, 0, 0, 0.0084, 0.021, 0], "Al in a cycle": [0, -0.011, -0.012, -0.04, 0, 0, -0.0055], "Cu from the precursor alone, with no sink for its carbon": [0, 0, 0, 0, 0, 0, 0], "Cu from the precursor alone, if its residues can form solids, and its carbon graphite, with no barrier": [0, 0, 0, 0, 0, 0, 0], "still_changing_in_the_last_cycle": "125 to 250 and 350 to 400 °C", "where_the_film_loses_almost_only_Al,_which_can't_last": "275 °C", "earlier_cycles_that_did_grow_where_the_last_doesn't,_if_ten_or_more": {"400 °C": 11}, "C left in broken ligands by its first dose": [8.1, 7.2, 6.5, 6.2, 6.2, 6.1, 6.0], "at_400_°C_where_the_cycles_give_no_growth": {"left_on_each_nm2": {"O*": 14, "Cu*": 6.5, "I*": 3.5, "CuI*": 0.47}}}, "r²SCAN+rVV10": {"outcomes": {"50 to 150 °C": "no growth of CuAl2, with solid AlF3 favoured", "175 to 325 °C": "no growth of CuAl2, with solid C favoured", "350 to 650 °C": "no growth of CuAl2, with solid Al2O3 favoured"}, "°C": [100, 150, 200, 250, 300, 350, 400], "Cu in a cycle": [0, -0.0054, 0, 0, 0.0081, 0.021, 0.017], "Al in a cycle": [0, -0.015, -0.01, 0, 0, -0.045, 0.0076], "Cu from the precursor alone, with no sink for its carbon": [0, 0, 0, 0, 0, 0, 0], "Cu from the precursor alone, if its residues can form solids, and its carbon graphite, with no barrier": [0, 0, 0, 0, 0, 0, 0], "still_changing_in_the_last_cycle": "275, 375 and 425 to 475 °C", "C left in broken ligands by its first dose": [9.2, 7.8, 7.2, 7.1, 7.0, 6.5, 6.1], "at_400_°C_where_the_cycles_give_no_growth": {"left_on_each_nm2": {"O*": 7.8, "Cu*": 6.4, "F*": 5.2, "I*": 4.1}, "most_limiting_step": "The face is still slowly filling with O, of which the doses remove less than they bring."}}, "optB88-vdW": {"outcomes": {"50 to 100 °C": "no growth of CuAl2, with solid AlF3 favoured", "125 to 275 °C": "no growth of CuAl2, with solid C favoured", "300 °C": "no growth of CuAl2, with solid AlF3 favoured", "325 to 450 °C": "no growth of CuAl2", "475 to 500 °C": "etching", "525 to 650 °C": "etching; a dose converts or removes nearly all of the main solid within reach, so the amounts may depend on that assumed depth"}, "°C": [100, 150, 200, 250, 300, 350, 400], "Cu in a cycle": [0, 0, -0.011, 0, 0, 0.0069, 0.014], "Al in a cycle": [0, 0, -0.084, -0.02, -0.049, 0, 0], "Cu from the precursor alone, with no sink for its carbon": [0, 0, 0, 0, 0, 0, 0], "Cu from the precursor alone, if its residues can form solids, and its carbon graphite, with no barrier": [0, 0, 0, 0, 0, 0, 0], "still_changing_in_the_last_cycle": "200 to 250 and 400 to 450 °C", "where_the_film_loses_almost_only_Al,_which_can't_last": "300 °C", "C left in broken ligands by its first dose": [7.4, 6.5, 6.2, 6.2, 6.2, 6.2, 6.1], "at_400_°C_where_the_cycles_give_no_growth": {"left_on_each_nm2": {"O*": 9.7, "Cu*": 6.5, "I*": 3.8, "F*": 3.4}, "most_limiting_step": "The face is still slowly filling with O, of which the doses remove less than they bring."}}, "RPBE": {"outcomes": {"50 to 75 °C": "no growth of CuAl2, with solid Al2O3 favoured", "100 to 250 °C": "no growth of CuAl2, with solid C favoured", "275 to 300 °C": "no growth of CuAl2, with solid AlF3 favoured", "325 °C": "no growth of CuAl2, with solid Al2O3 favoured", "350 °C": "etching, with solid Al2O3 favoured", "375 °C": "etching, with solid Al2O3 favoured; a dose converts or removes nearly all of the main solid within reach, so the amounts may depend on that assumed depth", "400 to 650 °C": "etching; a dose converts or removes nearly all of the main solid within reach, so the amounts may depend on that assumed depth"}, "°C": [100, 150, 200, 250, 300, 350, 400], "Cu in a cycle": [0, 0, 0, -0.0051, -0.026, -0.48, -5.0], "Al in a cycle": [0, -0.0073, -0.012, -0.015, -0.053, -0.96, -10], "Cu from the precursor alone, with no sink for its carbon": [0, 0, 0, 0, 0, 0, 0], "Cu from the precursor alone, if its residues can form solids, and its carbon graphite, with no barrier": [0, 0, 0, 0, 0, 0, 0], "still_changing_in_the_last_cycle": "175 to 200 and 250 °C", "C left in broken ligands by its first dose": [2.0, 2.3, 1.6, 1.4, 1.4, 1.5, 1.5], "at_325_°C_where_the_cycles_give_no_growth": {"left_on_each_nm2": {"Cu*": 6.6, "F*": 5.0, "O*": 2.8, "CuI*": 0.97}}}, "rev-vdW-DF2, if every adsorbate crowds every other": {"50 to 175 °C": "no growth of CuAl2, with solid AlF3 favoured", "200 to 450 °C": "no growth of CuAl2, with solid C favoured", "475 °C": "no growth of CuAl2, with solid Al2O3 favoured", "500 to 525 °C": "etching, with solid Al2O3 favoured", "550 °C": "etching, with solid Al2O3 favoured; a dose converts or removes nearly all of the main solid within reach, so the amounts may depend on that assumed depth", "575 to 650 °C": "etching; a dose converts or removes nearly all of the main solid within reach, so the amounts may depend on that assumed depth"}, "rev-vdW-DF2, if a metal atom can join or leave the film with one halogen, as at a kink": {"50 to 125 °C": "no growth of CuAl2, with solid AlF3 favoured", "150 to 325 °C": "no growth of CuAl2, with solid C favoured", "350 to 450 °C": "no growth of CuAl2", "475 to 500 °C": "etching", "525 °C": "etching, with solid Al2O3 favoured", "550 to 650 °C": "etching; a dose converts or removes nearly all of the main solid within reach, so the amounts may depend on that assumed depth"}}, "one_simulated_cycle": {"about": "Cycle 100 of rev-vdW-DF2's simulation at 400 °C, on each nm². Only the largest amounts are given.", "doses": [{"dose": "Cu(hfac)(vtms)", "gases_given_off_less_taken_up": {}, "left_after_its_purge": {"O*": 14, "Cu*": 6.5, "I*": 3.5, "CuI*": 0.47}, "change_in_solids": {}}, {"dose": "AlI3", "gases_given_off_less_taken_up": {"AlI(g)": 1.3, "AlI3(g)": -1.3, "I2(g)": 0.53, "I(g)": 0.089}, "left_after_its_purge": {"O*": 14, "Cu*": 6.5, "I*": 5.0, "CuI*": 0.42}, "change_in_solids": {"Cu(s)": 0.059}}, {"dose": "H2", "gases_given_off_less_taken_up": {"HI(g)": 1.4, "H2(g)": -0.68, "I2(g)": 0.019, "I(g)": 0.0058}, "left_after_its_purge": {"O*": 14, "Cu*": 6.5, "I*": 3.5, "CuI*": 0.47}, "change_in_solids": {"Cu(s)": -0.048}}]}, "simulated_window_up_to_400_°C": {"rev-vdW-DF2": "none", "r²SCAN+rVV10": "none", "optB88-vdW": "none", "RPBE": "none", "agreement": "No functional has one.", "rev-vdW-DF2, if every adsorbate crowds every other": "none", "rev-vdW-DF2, if a metal atom can join or leave the film with one halogen, as at a kink": "none"}}